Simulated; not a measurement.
{"formula": "Sc4CoGe8", "space_group": "Pmm2", "property": "electric field gradients and quadrupole couplings", "method": {"name": "r²SCAN", "program": "dft", "known_error": "In our tests on 74 crystals, 83 quadrupole couplings of various elements lay typically 10% from the measured ones, and within 25% four times in five, though small ones can be far off."}, "notes": ["The gradients are for atoms at rest. Vzz is the tensor's principal value of largest size. A coupling is the size of eQVzz/h, for the isotope's tabulated quadrupole moment Q (Stone, IAEA, INDC(NDS)-0833, 2021). A site's number counts its element's sites in the structure's order.", "The remaining notes are on the crystal's structure and ground state.", "r²SCAN puts the magnetic metals Cr, Fe and Co too low in energy beside many of their compounds, so one that has been made can seem unstable, most of all where that element is among its competing phases."], "caution": "Some of these results are doubtful; see the notes after them.", "values": {"sites": {"Sc1": {"Vzz_1e21_V_per_m2": -0.8, "asymmetry": 0.81, "Vzz_axis": "along a", "isotope": "45Sc", "quadrupole_coupling_size_MHz": 4.25, "highest_NQR_line_MHz": 0.846}, "Sc2": {"Vzz_1e21_V_per_m2": 0.55, "asymmetry": 0.66, "Vzz_axis": "along b", "isotope": "45Sc", "quadrupole_coupling_size_MHz": 2.91, "highest_NQR_line_MHz": 0.595}, "Sc3": {"Vzz_1e21_V_per_m2": -0.42, "asymmetry": 0.42, "Vzz_axis": "along a", "isotope": "45Sc", "quadrupole_coupling_size_MHz": 2.25, "highest_NQR_line_MHz": 0.473}, "Sc4": {"Vzz_1e21_V_per_m2": 1.27, "asymmetry": 0.31, "Vzz_axis": "along c", "isotope": "45Sc", "quadrupole_coupling_size_MHz": 6.76, "highest_NQR_line_MHz": 1.43}, "Co": {"Vzz_1e21_V_per_m2": 0.59, "asymmetry": 0.61, "isotope": "59Co", "quadrupole_coupling_size_MHz": 6.02, "highest_NQR_line_MHz": 1.24}, "Ge1": {"Vzz_1e21_V_per_m2": -9.97, "asymmetry": 0.05, "isotope": "73Ge", "quadrupole_coupling_size_MHz": 47.2, "highest_NQR_line_MHz": 7.87}, "Ge2": {"Vzz_1e21_V_per_m2": 3.98, "asymmetry": 0.16, "isotope": "73Ge", "quadrupole_coupling_size_MHz": 18.9, "highest_NQR_line_MHz": 3.14}, "Ge3": {"Vzz_1e21_V_per_m2": 11.0, "asymmetry": 0.82, "isotope": "73Ge", "quadrupole_coupling_size_MHz": 52.0, "highest_NQR_line_MHz": 8.18}, "Ge4": {"Vzz_1e21_V_per_m2": 16.2, "asymmetry": 0.22, "isotope": "73Ge", "quadrupole_coupling_size_MHz": 77.0, "highest_NQR_line_MHz": 12.8}, "Ge5": {"Vzz_1e21_V_per_m2": -10.2, "asymmetry": 0.84, "isotope": "73Ge", "quadrupole_coupling_size_MHz": 48.2, "highest_NQR_line_MHz": 7.56}, "Ge6": {"Vzz_1e21_V_per_m2": 18.3, "asymmetry": 0.09, "isotope": "73Ge", "quadrupole_coupling_size_MHz": 86.7, "highest_NQR_line_MHz": 14.4}, "Ge7": {"Vzz_1e21_V_per_m2": 10.3, "asymmetry": 0.75, "isotope": "73Ge", "quadrupole_coupling_size_MHz": 48.7, "highest_NQR_line_MHz": 7.74}, "Ge8": {"Vzz_1e21_V_per_m2": -11.7, "asymmetry": 0.01, "isotope": "73Ge", "quadrupole_coupling_size_MHz": 55.5, "highest_NQR_line_MHz": 9.25}}}, "structure": {"cell": {"a": 3.853, "b": 3.924, "c": 15.252}, "sites": [["Sc", "1a", 0, 0, 0], ["Sc", "1b", 0, 0.5, 0.4931], ["Sc", "1c", 0.5, 0, 0.2043], ["Sc", "1d", 0.5, 0.5, 0.7043], ["Co", "1a", 0, 0, 0.7886], ["Ge", "1a", 0, 0, 0.3495], ["Ge", "1a", 0, 0, 0.642], ["Ge", "1b", 0, 0.5, 0.1592], ["Ge", "1b", 0, 0.5, 0.8638], ["Ge", "1c", 0.5, 0, 0.5349], ["Ge", "1c", 0.5, 0, 0.8654], ["Ge", "1d", 0.5, 0.5, 0.0488], ["Ge", "1d", 0.5, 0.5, 0.3468]], "relaxed_in": "r²SCAN", "starting_structure": "a calculated one from the Alexandria database"}, "ground_state": {"method": "r²SCAN", "program": "dft", "energy_above_hull_meV_per_atom": 39, "magnetic_order": "none"}, "notes_on_the_results": {"notes": ["At Co, Ge1, Ge2, Ge3, Ge4, Ge5, Ge6, Ge7 and Ge8, a coarser mesh of k-points may change the gradient by up to a quarter, or by 0.04 × 10²¹ V/m² where it is small.", "Where the asymmetry is near 1, Vzz's sign and axis say little."]}, "run_times": {"this_property": ["r²SCAN single point with electric field gradients, 2 runs (13 atoms): 26 s (392 k-points) and 44 s (792 k-points) on 16 vCPUs (AMD EPYC)."]}}